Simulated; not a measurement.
{"formula": "VFe4Rh", "space_group": "Cmmm", "property": "band gap", "method": {"name": "HSE06, without phonons or spin–orbit coupling", "program": "dft", "known_error": "In our tests HSE06 closed several narrow gaps, of up to 0.3 eV, and an optical one of 0.75 eV. A zero can also be false where the real crystal has a lower symmetry."}, "notes": ["The remaining notes are on the crystal's structure and ground state.", "r²SCAN can give a metal moments that are too large, or that the real one lacks, and can choose the wrong order."], "caution": "The crystal's structure or ground state is in some doubt; see the notes after the results.", "structure": {"cell": {"a": 4.089, "b": 9.058, "c": 4.083}, "sites": [["V", "2a", 0, 0, 0], ["Fe", "4i", 0, 0.3288, 0], ["Fe", "4j", 0, 0.1719, 0.5], ["Rh", "2c", 0.5, 0, 0.5]], "relaxed_in": "r²SCAN", "starting_structure": "a calculated one from the Alexandria database"}, "values": {"band_gap_eV": 0.0}, "ground_state": {"method": "r²SCAN", "program": "dft", "energy_above_hull_meV_per_atom": 0, "band_gap_eV": 0.0, "magnetic_order": "ferrimagnetic"}, "notes_on_the_results": {"notes": ["Neither spin has a gap at the Fermi level in HSE06.", "The remaining notes are on the crystal's structure and ground state.", "The ground state leaves out spin–orbit coupling, which is strong on Rh, and can change or remove the moments, and with them the order and any gap."]}, "run_times": {"this_property": ["HSE06 single point with band energies (6 atoms, 256 k-points, bands at 9 k-points, spin-polarised): 44 s on 16 vCPUs (AMD EPYC).", "HSE06 single point (6 atoms, 256 k-points, spin-polarised): 37 s on 16 vCPUs (AMD EPYC).", "Together these used 22 vCPU-minutes."]}}